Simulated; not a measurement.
{"formula": "Cu2MoSe4", "space_group": "P-42m", "property": "point defect", "of": {"defect": "Se vacancy"}, "method": {"name": "HSE06 supercell at one k-point, with the atoms held where r²SCAN+rVV10 left them after a search in PBEsol, and corrected for its size", "program": "VASP 6.6.1, with our DFT code for the band gap and the permittivities, and pydefect 0.10.1 for the correction", "known_error": "Seven anion vacancies' levels were 0.5 eV from measured ones on average."}, "notes": ["Charges from +2 to −2 were calculated, in a supercell of 56 atoms whose images lie 11.0 Å apart. There, at one mean-value k-point, away from Γ, VASP relaxed ten defect structures with PBEsol, and then, with r²SCAN+rVV10, the best at each charge that the defect held. A relaxation stops, often at its first step in the second functional, once it is predicted to gain under 4 meV more in the first or 8 meV in the second, and that gain is counted. One that runs out of steps may have up to 50 meV left. The size correction (after Kumagai and Oba) uses a static permittivity of 6.4 to 8.6 by axis.", "The remaining notes are on the crystal's structure and ground state.", "r²SCAN+rVV10 puts Cu's and Ag's filled d levels too high, so such a compound's gap is typically 0.6 to 1.1 eV too narrow, and can close."], "values": {"host_band_gap_eV": 1.35, "stable_charges": [1, 0], "transition_levels": [{"charges": "+1/0", "above_valence_band_eV": 0.15, "below_conduction_band_eV": 1.21}]}, "structure": {"cell": {"a": 5.497, "c": 5.48}, "sites": [["Cu", "2e", 0.5, 0, 0], ["Mo", "1a", 0, 0, 0], ["Se", "4n", 0.2441, 0.2441, 0.2566]], "relaxed_in": "r²SCAN+rVV10", "starting_structure": "a calculated one from the Alexandria database"}, "ground_state": {"method": "r²SCAN+rVV10", "program": "our DFT code", "energy_above_hull_meV_per_atom": 45, "magnetic_order": "none"}, "notes_on_the_results": {"notes": ["VASP then ran HSE06 on three of the defect's structures and on the perfect cell, with the atoms held. Those are the states that were stable in r²SCAN or might become so, and the hybrid hasn't tested any other charge. The valence-band top is the perfect cell's highest level, moved by r²SCAN's step from its k-point to the true top, and the gap of 1.4 eV is HSE06's by our DFT code.", "As the Fermi level rises through the gap, the defect's charge goes from +1 to 0. (+1/0) lies 0.15 eV above the valence-band top and 1.21 eV below the conduction-band bottom. No negative state was found to be stable in the gap (though the crossing (0/−1) lies only 0.32 eV inside the conduction band).", "Counting from the valence-band top, the study from r²SCAN+rVV10's energies, in the same gap, has (+1/0) at 0.22 eV.", "At a charge of +1, with one unpaired electron and 79% of the atoms' spin on one Mo, its nearest Mo (at first 2.36 Å away) moves about 0.05 Å outwards, and its 2 nearest Cu (at first 2.40 Å away) move about 0.35 Å outwards. At a charge of 0, its nearest Mo (at first 2.36 Å away) moves about 0.25 Å outwards, and its 2 nearest Cu (at first 2.40 Å away) move about 0.05 Å inwards.", "The remaining notes are on the crystal's structure and ground state.", "Another structure of this formula, one built by analogy with a form of Cu₂WSe₄, in space group I-42m, lies 8 meV per atom below the crystal."]}, "run_times": {"this_property": ["Our DFT code, r²SCAN single point, 2 runs (7 atoms): 7 s (54 k-points) and 14 s (250 k-points) on 4 vCPUs (AMD EPYC).", "Our DFT code, r²SCAN single point with band energies, 4 runs (7 atoms): from 11 s (108 k-points, bands at 4 k-points) to 22 s (128 k-points, bands at 99 k-points) on 4 vCPUs, summing to 61 s.", "Our DFT code, HSE06 single point with band energies (7 atoms, 5×5×5 k-mesh, bands at 6 k-points): 60 s on 16 vCPUs (AMD EPYC).", "Our DFT code, r²SCAN DFPT Γ-point phonons, permittivity and Born charges with their ground state (7 atoms, 128 k-points, further k-points of its own for the field's response): 34 s on 16 vCPUs (AMD EPYC).", "pydefect, finite-size charge corrections, 13 runs: 1 to 3 s each on 4 vCPUs, summing to 23 s.", "Its runs, timed or not, include those on the perfect crystal, and the semilocal search for the defect's structures."]}}